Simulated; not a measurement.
{"formula": "BiCuSe2", "space_group": "Pnma", "property": "surface energy and band edges", "of": {"face": "(0 0 1)", "termination": "Se, with Cu at 0.09 Å beneath it as cut"}, "method": {"name": "r²SCAN+rVV10 on a slab, with HSE06 for the band edges that are marked so", "program": "dft", "known_error": "In our tests on ten faces, ionisation energies were on average 0.4 eV off in HSE06 and 0.8 in r²SCAN, and up to 1.1 and 1.7 too low (MgO), and seven faces' affinities 0.3 and 0.4 eV off on average, and up to 0.9 and 1.2; the surface energy is untested."}, "notes": ["The cut breaks 7.6 Cu–Se (2.41 Å) bonds per nm², for the two new faces together.", "The slab is bare and stoichiometric. A learned potential (PET-OMat) chose its cut and starting positions, from which r²SCAN+rVV10 relaxed it, with its middle held. A reconstruction may have been missed.", "The remaining notes are on the crystal's structure and ground state.", "The ground state's band edges weren't searched for again with spin–orbit coupling, so its gap with that may be too wide. The ground state's two gaps alone don't show whether spin–orbit coupling has inverted the bands.", "r²SCAN+rVV10 puts Cu's and Ag's filled d levels too high, so such a compound's gap is typically 0.6 to 1.1 eV too narrow, and can close.", "With spin–orbit coupling a gap in r²SCAN+rVV10 is usually too narrow, unless the bands are inverted, so it needn't be nearer the real one than the gap without."], "caution": "Some of these results are doubtful; see the notes after them.", "values": {"surface_energy_J_per_m2": 0.33, "ionisation_energy_eV": 5.21, "electron_affinity_eV": 4.69, "ionisation_energy_hse06_eV": 5.61, "electron_affinity_hse06_eV": 4.6, "gap_at_face_eV": 0.52, "tensile_surface_stress_averaged_over_directions_N_per_m": 0.0, "outer_atoms_move_out_from_slab_middle_A": {"Se": 0.15}}, "structure": {"cell": {"a": 6.484, "b": 4.082, "c": 14.851}, "sites": [["Bi", "4c", 0.2299, 0.25, 0.0572], ["Cu", "4c", 0.2485, 0.25, 0.8289], ["Se", "4c", 0.1347, 0.25, 0.4002], ["Se", "4c", 0.3812, 0.25, 0.6774]], "relaxed_in": "r²SCAN+rVV10", "starting_structure": "a calculated one from the Open Quantum Materials Database", "slab": {"atoms": 32, "thickness_A": 29.7, "surface_cell": {"a": 4.08, "b": 6.48, "gamma": 90.0}}}, "ground_state": {"method": "r²SCAN+rVV10", "program": "dft", "energy_above_hull_meV_per_atom": 26, "magnetic_order": "none"}, "notes_on_the_results": {"notes": ["Those differ slightly, which adds to the error of any difference between the runs, and can by itself fail a check.", "The values leave out spin–orbit coupling, which takes the crystal's gap from 0.52 to 0.36 eV, and can move both band edges. If it inverts the bands, the real face may have states that cross the gap.", "The remaining notes are on the crystal's structure and ground state.", "Learned potentials relaxed some other structures of this formula and put them higher, and DFT didn't calculate them, so one may still be lower."]}, "run_times": {"this_property": ["The learned potential PET-OMat, first guess at the structure, which DFT may not use (16 atoms): 11 s on 4 vCPUs (AMD EPYC).", "The learned potential PET-OMat, screening and relaxations of candidate slabs, 3 runs (at most 128 atoms): from 86 s (1 face) to 6.0 min (14 faces) on 16 vCPUs (AMD EPYC), summing to 9.5 min.", "r²SCAN+rVV10 relaxation in a fixed cell, 6 runs (cell with vacuum): from 22 s (16 atoms, 24 k-points, 5 steps) to 6.1 min (80 atoms, 12 k-points, 6 steps) on 16 vCPUs, summing to 12 min.", "r²SCAN+rVV10 single point, 4 runs (16 atoms): from 24 s (12 k-points, cell with vacuum) to 46 s (98 k-points) on 4 vCPUs (Intel Xeon), summing to 2.6 min.", "r²SCAN+rVV10 single point, 8 runs: from 14 s (32 atoms, 8 k-points, cell with vacuum) to 1.8 min (80 atoms, 14 k-points, cell with vacuum) on 16 vCPUs, summing to 5.3 min.", "r²SCAN+rVV10 single point with band energies, 3 runs (cell with vacuum): from 43 s (32 atoms, 35 k-points, bands at 26 k-points) to 3.4 min (80 atoms, 14 k-points, bands at 15 k-points) on 16 vCPUs, summing to 5.5 min.", "r²SCAN+rVV10 single point with band energies (16 atoms, 64 k-points, bands at 1 k-point): 27 s on 4 vCPUs (Intel Xeon).", "HSE06 single point with band energies (16 atoms, 64 k-points, bands at 2 k-points): 58 s on 32 vCPUs (AMD EPYC).", "HSE06 single point (16 atoms, 64 k-points): 2.4 min on 32 vCPUs (AMD EPYC).", "HSE06 single point, 3 runs (cell with vacuum): from 32 s (16 atoms, 12 k-points) to 6.6 min (48 atoms, 4 k-points) on 16 vCPUs, summing to 10 min.", "Together these used 13 vCPU-hours.", "These runs were for 3 cuts of its faces together."]}}